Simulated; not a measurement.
{"formula": "RhIr8", "space_group": "I4/mmm", "property": "plasma frequency and Fermi velocity", "method": {"name": "r²SCAN", "program": "The DFT code and BoltzTraP2 26.3.1", "known_error": "In our tests on 28 metals, its plasma frequencies missed the measured ones by 13% in the median and were mostly too high, most of all in the magnets Fe and FeSn, at 1.7 and 2.6 times the measured."}, "notes": ["BoltzTraP2 interpolated the bands from 16445 irreducible k-points. The sums over the Fermi surface are at 300 K, without spin–orbit coupling. The plasma frequency is Drude's, unscreened. All electrons are taken to have one mean free path λ, which isn't calculated. Correlations that make electrons heavier are left out."], "structure": {"cell": {"a": 8.144, "c": 3.839}, "sites": [["Rh", "2a", 0, 0, 0], ["Ir", "8h", 0.3324, 0.3324, 0], ["Ir", "8i", 0.3339, 0, 0]], "relaxed_in": "r²SCAN", "starting_structure": "a calculated one from the Alexandria database"}, "values": {"plasma_frequency_eV": 8.86, "rms_fermi_velocity_1e5_m_per_s": 6.88, "resistivity_times_mean_free_path_1e-16_ohm_m2": 4.6, "lowest_plasma_frequency_eV": 8.81, "highest_plasma_frequency_eV": 8.89, "resistivity_times_mean_free_path_along_best_axis_1e-16_ohm_m2": 4.55, "resistivity_times_mean_free_path_along_worst_axis_1e-16_ohm_m2": 4.62}, "ground_state": {"method": "r²SCAN", "program": "dft", "energy_above_hull_meV_per_atom": 0, "magnetic_order": "none"}, "notes_on_the_results": {"notes": ["The plasma frequency is 8.89 eV in the ab plane and 8.81 along c, with a root mean square of 8.86. On their own k-mesh, these sums have 0.90 states per eV and atom at the Fermi level.", "The resistivity times λ is 4.62 × 10⁻¹⁶ Ω m² in the ab plane and 4.55 along c, with a harmonic mean of 4.60."]}, "run_times": {"this_property": ["r²SCAN single point with band energies, 2 runs (9 atoms, 360 k-points): 16 s (bands at 78 k-points) and 20 s (bands at 159 k-points) on 4 vCPUs (AMD EPYC).", "r²SCAN single point with band energies, 35 runs (9 atoms, 360 k-points): from 15 s (bands at 320 k-points) to 37 s (bands at 1,028 k-points) on 16 vCPUs, summing to 12 min.", "BoltzTraP2, band interpolation and Boltzmann transport, 5 runs (9 atoms, 15 bands): from 18 s (78 irreducible k-points) to 89 s (2,730 irreducible k-points) on 4 vCPUs (AMD EPYC), summing to 3.0 min.", "BoltzTraP2, band interpolation and Boltzmann transport, 2 runs (9 atoms, 15 bands): 6.5 min (7,650 irreducible k-points) and 25 min (16,445 irreducible k-points) on 32 vCPUs.", "Together these used 20 vCPU-hours."]}}